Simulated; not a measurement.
{"formula": "Rb4Ac3PuTe8", "space_group": "R-3m", "property": "electric field gradients and quadrupole couplings", "method": {"name": "r²SCAN+rVV10", "program": "dft", "known_error": "In our tests on 74 crystals, none a known magnet or with a U, 83 quadrupole couplings lay typically 10% from the measured ones, but small ones can be far off, and in four salts with nearly degenerate d orbitals Fe's Mössbauer splittings were mostly 1.6 to 3 times too large."}, "notes": ["The gradients are for atoms at rest. Vzz is the tensor's principal value of largest size. A coupling is the size of eQVzz/h, for the isotope's tabulated quadrupole moment Q (Stone, IAEA, INDC(NDS)-0833, 2021). A site's number counts its element's sites in the structure's order.", "Spin–orbit coupling is left out, which can move the gradients at and beside Pu and Te. In our tests it moved some heavy elements' by next to nothing, and Bi's in Bi₂Se₃ by over half.", "We haven't compared a gradient at Ac with measurement, so the known error doesn't cover it.", "The remaining notes are on the crystal's structure and ground state.", "A partly filled 5f shell has several states in r²SCAN, and a calculation can end in one that is up to 0.1 eV per atom above the lowest, with another gap and another ranking of the magnetic orders.", "With moments on an open 5f shell, the gap in r²SCAN+rVV10 was typically one to two thirds of HSE06's in our tests, both without spin–orbit coupling, which may narrow them.", "r²SCAN+rVV10 can choose the wrong magnetic order, or give one to a crystal that really has none."], "caution": "The crystal's structure or ground state is in some doubt; see the notes after the results.", "values": {"sites": {"Rb1": {"Vzz_1e21_V_per_m2": -1.82, "asymmetry": 0.07, "Vzz_axis": "along c", "isotope": "87Rb", "quadrupole_coupling_size_MHz": 5.87, "highest_NQR_line_MHz": 2.94}, "Rb2": {"Vzz_1e21_V_per_m2": -2.26, "asymmetry": 0.26, "Vzz_axis": "along c", "isotope": "87Rb", "quadrupole_coupling_size_MHz": 7.29, "highest_NQR_line_MHz": 3.68}, "Ac": {"Vzz_1e21_V_per_m2": 6.22, "asymmetry": 0.39}, "Pu": {"Vzz_1e21_V_per_m2": null}, "Te1": {"Vzz_1e21_V_per_m2": 1.24, "asymmetry": 0.12}, "Te2": {"Vzz_1e21_V_per_m2": 4.99, "asymmetry": 0.21}}}, "structure": {"cell": {"a": 9.585, "c": 25.278}, "sites": [["Rb", "3a", 0, 0, 0], ["Rb", "9e", 0.5, 0, 0], ["Ac", "9d", 0.5, 0, 0.5], ["Pu", "3b", 0, 0, 0.5], ["Te", "6c", 0, 0, 0.2397], ["Te", "18h", 0.1608, 0.8392, 0.5705]], "relaxed_in": "r²SCAN+rVV10", "starting_structure": "a calculated one from the Alexandria database"}, "ground_state": {"method": "r²SCAN+rVV10", "program": "dft", "energy_above_hull_meV_per_atom": 6, "magnetic_order": "ferromagnetic", "kind_of_order_is_decided_in_this_method": false}, "notes_on_the_results": {"notes": ["In 10²¹ V/m², Vzz comes out as +6.57 (asymmetry 0.66) at Pu. That isn't given as a value, since the f shell may be partly filled, and this calculation can't be relied on for which of its orbitals are filled.", "The gradients are those of the magnetic state, whose order, uneven filling of the orbitals or slight distortion can give a site a gradient or an asymmetry that the structure's symmetry forbids. Where it makes a site's atoms differ, the largest is given. Vzz runs from +6.00 to +6.22 at Ac and from +2.80 to +4.99 at Te2. An NQR line leaves out the hyperfine field of that order, which would split it.", "The remaining notes are on the crystal's structure and ground state.", "The ground state's moments on plutonium are the spins alone, without the orbital moments that spin–orbit coupling brings. The real moments on plutonium, and their order, may be quite different, or they may vanish."]}, "run_times": {"this_property": ["r²SCAN+rVV10 single point with electric field gradients (16 atoms, 72 k-points, spin-polarised): 4.0 min on 16 vCPUs (Intel Xeon)."]}}